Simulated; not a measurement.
{"formula": "BaAgAuS2", "space_group": "Cmme", "property": "refractive index and optical absorption", "method": {"name": "r²SCAN by independent particles, moved to HSE06's gap, without excitons, local fields, phonons or spin–orbit coupling", "program": "dft", "known_error": "In our tests on 54 crystals with direct gaps over 1.2 eV, it missed the refractive index measured below the gap by 3% on average, while Abbe numbers were about a quarter too high, and absorption near the edge was often only half the measured."}, "notes": ["If p, d or f levels of Au form a band edge, spin–orbit coupling mixes them, which can brighten a weak or forbidden transition, though not one that parity forbids, and can shrink the spread between polarisations.", "The onsets share the error of HSE06's gap. In our tests on 80 compounds of Cu or Ag, HSE06 missed the measured gap by 0.35 eV on average, and was usually too narrow.", "Coordinates of k are in the reciprocal axes of the conventional cell.", "The remaining notes are on the crystal's structure and ground state.", "r²SCAN puts Cu's and Ag's filled d levels too high, so such a compound's gap is typically 0.6 to 1.1 eV too narrow, and can close."], "caution": "Some of these results are doubtful; see the notes after them.", "values": {"refractive_index_at_long_wavelengths": 2.69, "electronic_permittivity": 7.22, "refractive_index_at_589_nm": 2.97, "refractive_index_at_589_nm_by_polarisation": {"along a": 2.89, "along b": 3.18, "along c": 2.82}, "birefringence_at_long_wavelengths": 0.212, "birefringence_at_589_nm": 0.359, "abbe_number": null, "onset_of_direct_absorption_at_1_per_μm_eV": 2.29, "onset_above_band_gap_eV": 0.73, "onset_of_direct_absorption_at_10_per_μm_eV": 2.93, "direct_absorption_at_589_nm_per_μm": 0.77, "efficiency_of_an_ideal_solar_cell_0.5_μm_thick_by_direct_absorption_percent": 19.6}, "structure": {"cell": {"a": 6.034, "b": 14.048, "c": 5.514}, "sites": [["Ag", "4a", 0.25, 0, 0], ["Ba", "4g", 0, 0.25, 0.2545], ["Au", "4d", 0, 0, 0.5], ["S", "8m", 0, 0.1326, 0.7581]], "relaxed_in": "r²SCAN", "starting_structure": "a calculated one from the Alexandria database"}, "ground_state": {"method": "r²SCAN", "program": "dft", "energy_above_hull_meV_per_atom": 37, "magnetic_order": "none"}, "notes_on_the_results": {"notes": ["Every transition is moved up by 0.44 eV, which makes the least direct gap 1.56 eV, as in HSE06. That is also its band gap.", "The transition across r²SCAN's least direct gap, at the zone-boundary point k = (0, 0, 0.5), is weak: its Kane energy 2|p|²/m is 0.46 eV, as a mean over polarisations (0.00 along a, 1.4 along b and 0.00 along c). The first transition at that point whose mean Kane energy is 1 eV or more lies 1.54 eV higher.", "Direct absorption that is under 1 per μm, but can still matter in a thick piece, begins at the least direct gap of 1.56 eV.", "Some polarisation reaches 1 per μm at 1.60 eV, and at 2.83 eV all of them do, a spread of 1.23 eV. By axis, it is first reached at 2.31 eV along a, 1.60 eV along b and 2.83 eV along c.", "Up to 9 eV, the mean ε₂, smoothed by 0.1 eV, has peaks of 9.2 at 3.9 eV and 8.6 at 5.5 eV.", "Light of 589 nm lies above the direct gap, so the index there is the real part of a complex one, which we haven't tested and which can change fast with the wavelength. The mean index rises by 0.2694 from 656 to 486 nm, for an Abbe number of 7.3, which doesn't count, since the crystal absorbs at or near those wavelengths.", "Sunlight (AM1.5G) offers 26.9 mA/cm² above the band gap of 1.56 eV, of which a film 500 nm thick on a mirror, with no reflection at its front, absorbs 17.1. With only the radiative loss of a perfect absorber with that gap, a film's efficiency would be 19.6%.", "Spin–orbit coupling, which is left out, narrows the least direct gap by 0.09 eV, and may move the onsets by as much."]}, "run_times": {"this_property": ["HSE06 single point with band energies (10 atoms, 90 k-points, bands at 4 k-points): 22 s on 16 vCPUs (AMD EPYC).", "r²SCAN single point with independent-particle optics (10 atoms, 80 k-points, 40-point k-mesh for the optics, 114 bands, k·p interpolation between the k-points): 60 s on 4 vCPUs (AMD EPYC).", "r²SCAN single point with independent-particle optics (10 atoms, 80 k-points, 1 k-point for the optics, 26 empty bands): 17 s on 4 vCPUs (AMD EPYC).", "Together these used 11 vCPU-minutes."]}}